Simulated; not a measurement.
{"formula": "Cs2Pd3S4", "space_group": "Fmmm", "property": "effective masses", "method": {"name": "r²SCAN+rVV10 without spin–orbit coupling or phonons, as the bare bands' conductivity masses, averaged over each edge's carriers at 300 K", "program": "The DFT code and BoltzTraP2 26.3.1", "known_error": "We have no test on bands as narrow as its holes', whose masses depend strongly on the functional, and whose real carriers often hop as small polarons, while in our tests the electrons' masses of 12 semiconductors were 8% off HSE06's."}, "notes": ["A carrier's mass is the harmonic mean over directions.", "The distance to the next band is the least at one k-point, among the states within 0.1 eV of the edge.", "A density-of-states mass gives the effective density of states at 300 K, and can lie under the conductivity mass where a band isn't parabolic.", "Coordinates of k are in the reciprocal axes of the conventional cell.", "The remaining notes are on the crystal's structure and ground state.", "The gap in r²SCAN+rVV10 is typically 20 to 30% too narrow, by our tests."], "values": {"electron_mass_mₑ": 1.3, "electron_masses_by_direction_mₑ": {"along a": 0.76, "along b": 1.6, "along c": 2.4}, "electron_density_of_states_mass_mₑ": 3.5, "effective_density_of_conduction_states_at_300_K_per_cm3": 1.7e+20, "conduction_bottom_at": "near k = (0.39, 0.02, 1)", "distance_to_the_next_conduction_band_eV": 0.14, "hole_mass_mₑ": 3.2, "hole_masses_by_direction_mₑ": {"along c": 2.7, "along b": 3.6, "along a": 3.7}, "hole_density_of_states_mass_mₑ": 2.7, "effective_density_of_valence_states_at_300_K_per_cm3": 1.1e+20, "valence_top_at": "zone-boundary point k = (0, 1, 1)", "distance_to_the_next_valence_band_eV": 0.02}, "structure": {"cell": {"a": 6.281, "b": 10.658, "c": 13.931}, "sites": [["Cs", "8i", 0, 0, 0.3388], ["Pd", "4a", 0, 0, 0], ["Pd", "8e", 0.25, 0.25, 0], ["S", "16m", 0, 0.1681, 0.1096]], "relaxed_in": "r²SCAN+rVV10", "starting_structure": "a measured one from the Crystallography Open Database"}, "ground_state": {"method": "r²SCAN+rVV10", "program": "dft", "energy_above_hull_meV_per_atom": 0, "magnetic_order": "none"}, "notes_on_the_results": {"notes": ["The remaining notes are on the crystal's structure and ground state.", "The crystal's relaxation began in space group C2/m with 9 atoms in the primitive cell, and ended within 0.03 Å of the higher symmetry of space group Fmmm."]}, "run_times": {"this_property": ["r²SCAN+rVV10 single point with band energies, 5 runs (9 atoms, 45 k-points): from 7 s (bands at 75 k-points) to 16 s (bands at 252 k-points) on 16 vCPUs (AMD EPYC), summing to 65 s.", "r²SCAN+rVV10 single point with band energies (9 atoms, 45 k-points, bands at 1 k-point): 7 s on 4 vCPUs (AMD EPYC).", "BoltzTraP2, band interpolation and Boltzmann transport (9 atoms, 6 bands, 575 irreducible k-points): 8 s on 4 vCPUs (AMD EPYC).", "Together these used 18 vCPU-minutes."]}}